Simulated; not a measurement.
{"formula": "Pd8In2Sn", "space_group": "Immm", "property": "electric field gradients and quadrupole couplings", "method": {"name": "r²SCAN", "program": "our DFT code", "known_error": "In our tests on 74 crystals, 83 quadrupole couplings of various elements lay typically 10% from the measured ones, and within 25% four times in five, though small ones can be far off."}, "notes": ["The gradients are for atoms at rest. Vzz is the tensor's principal value of largest size. A coupling is the size of eQVzz/h, for the isotope's tabulated quadrupole moment Q (Stone, IAEA, INDC(NDS)-0833, 2021). A site's number counts its element's sites in the structure's order.", "Spin–orbit coupling is left out, which can move the gradients at and beside In and Sn. In our tests it moved some heavy elements' by next to nothing, and Bi's in Bi₂Se₃ by over half."], "caution": "Some of these results are doubtful; see the notes after them.", "structure": {"cell": {"a": 4.102, "b": 7.428, "c": 12.226}, "sites": [["Pd", "4g", 0, 0.2584, 0], ["Pd", "4i", 0, 0, 0.166], ["Pd", "8l", 0, 0.2462, 0.3364], ["In", "4j", 0.5, 0, 0.3335], ["Sn", "2b", 0, 0.5, 0.5]], "relaxed_in": "r²SCAN", "starting_structure": "a calculated one from the Alexandria database"}, "values": {"sites": {"Pd1": {"Vzz_1e21_V_per_m2": -6.28, "asymmetry": 0.9, "isotope": "105Pd", "quadrupole_coupling_size_MHz": 100, "highest_NQR_line_MHz": 26.9}, "Pd2": {"Vzz_1e21_V_per_m2": -4.99, "asymmetry": 0.18, "isotope": "105Pd", "quadrupole_coupling_size_MHz": 79.7, "highest_NQR_line_MHz": 23.7}, "Pd3": {"Vzz_1e21_V_per_m2": 4.36, "asymmetry": 0.79, "isotope": "105Pd", "quadrupole_coupling_size_MHz": 69.6, "highest_NQR_line_MHz": 19.1}, "In": {"Vzz_1e21_V_per_m2": -4.88, "asymmetry": 0.56, "Vzz_axis": "along b", "isotope": "115In", "quadrupole_coupling_size_MHz": 91.0, "highest_NQR_line_MHz": 14.8}, "Sn": {"Vzz_1e21_V_per_m2": 6.85, "asymmetry": 0.59}}}, "ground_state": {"method": "r²SCAN", "program": "our DFT code", "energy_above_hull_meV_per_atom": 58, "magnetic_order": "none"}, "notes_on_the_results": {"notes": ["By Löwdin's projections, In's p orbital along the axis of Vzz holds 0.74 electrons, and the two across it 0.64 each on average. These counts move charge from anions to cations, so they compare only between sites with like neighbours, and to about 0.03 electron. In our tests an imbalance of under 0.2 electron followed the gradient poorly.", "The gradient at Pd1, Pd2 and Pd3 is what is left of large parts that cancel. In our repeats of gradients over 0.3 × 10²¹ V/m² that passed our other checks, our DFT code's and VASP's sizes differed by over a quarter at 3 of 36 sites of Pd and 12 of 55 of Pt.", "At Pd1, Pd2, Pd3 and Sn, a coarser mesh of k-points may change the gradient by up to a quarter, or by 0.04 × 10²¹ V/m² where it is small.", "Where the asymmetry is near 1, Vzz's sign and axis say little."]}, "run_times": {"this_property": ["Our DFT code, r²SCAN single point with electric field gradients (11 atoms, 1,080 k-points): 20 s on 16 vCPUs (Intel Xeon).", "Our DFT code, r²SCAN single point with electric field gradients (11 atoms, 480 k-points): 49 s on 4 vCPUs (Intel Xeon).", "Our DFT code, r²SCAN single point (11 atoms, 480 k-points): 79 s on 4 vCPUs (Intel Xeon).", "Together these used 14 vCPU-minutes."]}}